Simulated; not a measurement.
{"formula": "NaCeRhH6", "space_group": "F-43m", "property": "Bader charges", "method": {"name": "r²SCAN, with Bader's analysis of the density", "program": "our DFT code", "known_error": "In our tests on over 100 crystals, our DFT code's and VASP's mean charges of an element differed by 0.01 e in the median, and by about 0.3 e at most, in perchlorates, where our DFT code's match a calculation with all the electrons."}, "notes": ["A Bader charge is not an oxidation state: in a salt it's usually smaller, and in an alloy it also counts how the atoms share the space.", "Our own script averages the atoms' charges, and gives any maximum of the density on a bond between two like atoms of a non-metal or metalloid to those atoms.", "Electrons between the atoms, as in an electride, count as an atom's unless the density has a maximum there.", "The remaining notes are on the crystal's structure and ground state.", "r²SCAN leaves the 4f electron of trivalent Ce at the Fermi level, which can make an insulator a metal. A partly filled 4f shell has several states in r²SCAN, and a calculation can end in one that is up to 0.1 eV per atom above the lowest.", "r²SCAN can give a metal moments that are too large, or that the real one lacks, and can choose the wrong order."], "caution": "The crystal's structure or ground state is in some doubt; see the notes after the results.", "values": {"mean_charges_e": {"Na": 0.85, "Ce": 1.79, "Rh": -0.07, "H": -0.43}, "mean_basin_volumes_Å3": {"Na": 8.8, "Ce": 20.6, "Rh": 16.9, "H": 8.3}}, "structure": {"cell": {"a": 7.265}, "sites": [["Na", "4a", 0, 0, 0], ["Ce", "4b", 0.5, 0.5, 0.5], ["Rh", "4c", 0.25, 0.25, 0.25], ["H", "24g", 0.0165, 0.25, 0.25]], "relaxed_in": "r²SCAN", "starting_structure": "a calculated one, made by putting other elements into a structure from the Materials Project or the Crystallography Open Database and relaxing it with the learned potential PET-OMat"}, "ground_state": {"method": "r²SCAN", "program": "our DFT code", "energy_above_hull_meV_per_atom": 0, "magnetic_order": "antiferromagnetic", "kind_of_order_is_decided_in_this_method": false}, "notes_on_the_results": {"notes": ["The remaining notes are on the crystal's structure and ground state.", "The magnetic order is undecided, since the lowest states are too close to rank with confidence."]}, "run_times": {"this_property": ["Our DFT code, r²SCAN single point with Bader charges (18 atoms, 512 k-points, spin-polarised): 21 s on 16 vCPUs (Intel Xeon)."]}}